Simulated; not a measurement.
{"formula": "V2GeN", "space_group": "P6_3/mmc", "property": "magnetic moments under pressure", "method": {"name": "r²SCAN, from cells of slightly less and more volume with the shape and atoms relaxed, at 0 K", "program": "dft", "known_error": "In our tests of r²SCAN on three strongly magnetic metals, the net moment's fall with pressure was within 12% of the measured one in two of them, but three times too small in YFe₂, and in 29 crystals whose d ln m/d ln V was 1 or more, another meta-GGA found no magnetic order in half, and typically differed by a factor of two in the rest."}, "notes": ["The remaining notes are on the crystal's structure and ground state.", "r²SCAN can give a metal moments that are too large, or that the real one lacks, and can choose the wrong order."], "values": {"log_moment_slope_with_log_volume": 2.93, "hydrostatic_bulk_modulus_GPa": 167}, "structure": {"cell": {"a": 3.001, "c": 12.208}, "sites": [["V", "4f", "1/3", "2/3", 0.5852], ["Ge", "2c", "1/3", "2/3", 0.25], ["N", "2a", 0, 0, 0]], "relaxed_in": "r²SCAN", "starting_structure": "a calculated one, made by putting other elements into a structure from the Materials Project or the Crystallography Open Database and relaxing it with the learned potential PET-OMat"}, "ground_state": {"method": "r²SCAN", "program": "dft", "energy_above_hull_meV_per_atom": 48, "magnetic_order": "antiferromagnetic"}, "notes_on_the_results": {"notes": ["With 2% less and more volume (steps of 0.02 in ln V), and the shape and atoms relaxed, in the same magnetic order, the pressure changes by +3.47 and −3.21 GPa, which is a bulk modulus of 167 GPa. Each 1% of volume changes a by 0.33% and c by 0.33%.", "The integral of the spin density's size, which is 0.69 μB per atom, changes by −6.19% when squeezed and by +5.55% when stretched, so d ln m/d ln V is 2.93."]}, "run_times": {"this_property": ["r²SCAN relaxation in a fixed cell, 5 runs (8 atoms, 1,024 k-points, spin-polarised): from 13 s (1 step) to 23 s (3 steps) on 16 vCPUs (AMD EPYC), summing to 90 s."]}}